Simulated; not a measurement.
{"step": "AlF2I* → AlF2* + I*", "face": "Al₃Ta(110)", "about": "Part of a network of reactions for the thermal atomic layer deposition of Al3Ta on itself. The slab was cut from the crystal at rev-vdW-DF2's lattice (a = 3.846, c = 8.550 Å), and is 8.1 Å thick, with its lowest 57% of atoms held and Al outermost. In rev-vdW-DF2 it had the lowest surface energy of 23 endings of 9 low-index faces that aren't polar, each in its smallest cell, at chemical potentials midway between those of the film's equilibria with its two neighbouring solids. In rev-vdW-DF2's tests of this slab with Cl, CO and an adatom, a finer k-mesh than the energies' moved an energy of adsorption by up to 0.01 eV (0.7%), a wider cell (where the site was the same) by 0.01 eV (0.6%), and more held layers by 0.04 eV (2.3%), where the percentages are of those energies' mean size.", "method": "Plane-wave PAW DFT in our DFT code. rev-vdW-DF2 made the structures and vibrations, from starts that learned potentials proposed, and r²SCAN+rVV10, optB88-vdW and RPBE are single points on those structures. optB88-vdW is close kin to rev-vdW-DF2, so their agreement shows little, and RPBE has no dispersion, so it binds large fragments too weakly. A star marks what is adsorbed. Each fragment is alone in its cell on a clean face, where a film that grows is crowded and rough. Energies are electronic, with no zero-point energy unless they say so. The slab is Al66Ta18, with its lowest 48 atoms held, in a cell of 1.40 nm² by 25 Å, with a dipole correction. Its k-mesh is 2×2 shifted for structures and 3×3 for energies, which are extrapolated from a Gaussian smearing of 0.2 eV. Each energy had a search for lower electronic states. rev-vdW-DF2's also tested for a magnet, and the other methods have spin only where it found one. Wavenumbers are with the slab held still, so by the reduced mass the stretch of a bond to one of its atoms is too low, by up to about half where that atom is much the lighter. Reactants and products are each at their lowest found, and apart, from runs that aren't among those timed here. Free molecules and solids were relaxed in rev-vdW-DF2 too, in cells and meshes of their own, and each method has one cutoff for them and the slab. Atoms count as bonded within 1.22 times the sum of their covalent radii plus 0.1 Å, and hollows of different stacking aren't told apart.", "search": "The learned potential PET-MAD began 18 scans and 40 guesses with the bonds half made, and refined the lowest, which it also tried at 24 other places. Another learned potential climbed from 32 copies of the lowest tops. DFT tried 3 of the lowest paths, and a lower one may exist. Moves between sites and conformers are taken to be faster than the step. One calculator jumped between all these structures, which is the likely cause of any warning on its trajectory's energy.", "known_errors": ["Against 15 barriers of small molecules on Ru, Rh, Ir and NiAl, derived from measurements (three are those of functionals that match molecular beams, one of them RPBE), the mean absolute error was 0.41 eV (46% of the mean size) in rev-vdW-DF2, 0.50 (55%) in r²SCAN+rVV10, 0.35 (39%) in optB88-vdW and 0.16 (18%) in RPBE. On average rev-vdW-DF2 put the 7 from the gas 0.56 eV (77%) too low, the 5 splittings on the surface 0.29 eV (31%) too low and the 3 recombinations 0.28 eV (22%) too high. In rev-vdW-DF2, 29 differences between them of over 0.2 eV (0.87 on average) were 58% off, and 86% had the right sign. So rev-vdW-DF2 missed our pass mark (0.2 eV and 25%, with differences under 50% off and 85% right in sign). RPBE met it. Trends between faces are barely tested. No measured case had a halogen, a precursor or a large ligand, or was on Mo or a silicide.", "In all 26 whole reactions that were checked against tabulated enthalpies (of metal halides, carbonyls and RuO₄), all four methods put the way from the gaseous precursor to the film too far uphill, by a mean 1.6 to 1.9 eV a molecule (47% to 57% of the mean size). Their spread doesn't show this error, and how it's shared among the steps is unknown.", "A random 162 steps were searched again on PET-MAD alone, about three times as hard and from another seed. In rev-vdW-DF2 its top was over 0.1 eV lower (about 14% of a typical barrier) in 24, and that much higher in 11. Only 10 of the lower ones were converged saddles that lead to the products, and those were at most 0.5 eV lower.", "As a test of the program alone, VASP made r²SCAN+rVV10 single points on the same structures for 1099 steps of smaller fragments without spin. Its barriers differed from our DFT code's by a mean 0.004 eV (0.6% of their mean size), and by at most 0.03."], "outcome": "The top is a saddle that was converged on DFT's forces, with a negative curvature along its mode. DFT relaxations from its two sides gave the structures before and after it. Those could stop at 0.05 eV/Å, so either may be a shelf and no true minimum.", "top_above_the_reactants_eV": {"rev-vdW-DF2": 0.56, "r²SCAN+rVV10": 0.66, "optB88-vdW": 0.59, "RPBE": 0.53, "range": "0.13 eV, 22% of their mean size (0.10 eV without RPBE)"}, "top_above_the_free_molecule_eV": {"rev-vdW-DF2": -1.96, "r²SCAN+rVV10": -2.13, "optB88-vdW": -1.95, "RPBE": -1.22, "range": "0.91 eV, 50% of their mean size (0.18 eV without RPBE)", "signs": "agree"}, "reaction_energy_eV": {"rev-vdW-DF2": 0.52, "r²SCAN+rVV10": 0.63, "optB88-vdW": 0.54, "RPBE": 0.41, "range": "0.22 eV, 42% of their mean size (0.11 eV without RPBE)", "signs": "agree"}, "rates": {"about": "By transition-state theory, at kT/h over the highest in free energy of the top and the two sides, with no tunnelling, diffusion or count of equivalent paths. Where two fragments meet, a constant is per site, and is to be multiplied by both coverages. The adsorbate's atoms vibrate harmonically on a rigid slab, with imaginary modes and those under 50 cm⁻¹ raised to that, which understates the entropy of what is loosely bound.", "°C": [200, 300, 400], "forward": {"rev-vdW-DF2_zero_point_change_to_the_top_eV": -0.01, "rev-vdW-DF2_prefactor_over_the_top_at_300_°C_per_s": "8.2e+12", "log10_rate_constant_per_s": {"rev-vdW-DF2": [7.0, 8.1, 8.8], "r²SCAN+rVV10": [6.0, 7.3, 8.1], "optB88-vdW": [6.7, 7.8, 8.6], "RPBE": [7.4, 8.3, 9.0], "range": [1.4, 1.0, 0.9], "range_without_RPBE": [1.0, 0.8, 0.7]}}, "backward": {"rev-vdW-DF2_zero_point_change_to_the_top_eV": 0.0, "rev-vdW-DF2_prefactor_over_the_top_at_300_°C_per_s": "1.2e+12", "log10_rate_constant_per_s": {"rev-vdW-DF2": [11.7, 11.8, 11.8], "r²SCAN+rVV10": [11.8, 11.9, 11.9], "optB88-vdW": [11.7, 11.7, 11.8], "RPBE": [10.8, 11.1, 11.2], "range": [1.0, 0.8, 0.7], "range_without_RPBE": [0.1, 0.2, 0.1]}}, "from_the_gas": {"about": "Of an ideal gas that is trapped at every collision, and then either leaves or takes this step, on 15 sites a nm².", "collisions_per_site_and_s_at_10_Pa": [5800.0, 5300.0, 4900.0], "log10_chance_per_collision": {"rev-vdW-DF2": [0.0, 0.0, 0.0], "r²SCAN+rVV10": [0.0, 0.0, 0.0], "optB88-vdW": [0.0, 0.0, 0.0], "RPBE": [0.0, 0.0, 0.0], "range": [0.0, 0.0, 0.0], "range_without_RPBE": [0.0, 0.0, 0.0]}}}, "in_rev-vdW-DF2": {"apart": {"AlF2I*": "Al to 4 Al and 1 Ta; F to 1 Al (×2)", "AlF2*": "Al to 4 Al and 1 Ta; F to 1 Al", "I*": "I to 2 Al"}, "along_the_path": {"before": {"eV_against_the_top_on_the_structures_mesh": -0.56, "parting_Al1–I4_Å": 2.55, "bonded": "Al to 4 Al and 1 Ta; F to 1 Al (×2)"}, "top": {"eV_against_the_top_on_the_structures_mesh": 0.0, "parting_Al1–I4_Å": 3.4, "bonded": "Al to 4 Al and 1 Ta; F to 1 Al; I to 2 Al"}, "after": {"eV_against_the_top_on_the_structures_mesh": -0.06, "parting_Al1–I4_Å": 3.91, "bonded": "Al to 3 Al and 1 Ta; F to 1 Al; I to 2 Al"}}, "at_the_top": {"bonds_to_the_slab_Å": {"Al1–Ta(s)": [2.65], "Al1–Al(s)": [2.76, 2.86, 3.12, 3.12], "F2–Al(s)": [1.92], "I4–Al(s)": [2.75, 3.11]}, "own_bonds_Å": {"Al1–F2": 1.83, "Al1–F3": 1.68}, "bader_charge_e": -1.08, "bader_charges_e": {"Al1": 1.45, "F2": -0.96, "F3": -0.89, "I4": -0.67}, "work_function_eV": {"clean": 4.01, "with_it": 4.52}, "d_band_centre_of_the_bonded_atoms_when_clean_eV": 0.47, "largest_move_of_a_slab_atom_Å": 0.15, "wavenumbers_cm-1": "41i 32 61 93 107 108 169 189 233 324 487 756", "structure_Å": "Al1 0.00 0.00 1.41; F2 -0.71 -1.62 1.89; F3 -0.66 0.99 2.60; I4 2.74 1.63 2.58; Ta(s) 0.38 0.05 -1.22; Al(s) 1.79 -2.09 -0.06; Al(s) -1.02 2.25 -0.04; Al(s) -1.04 -2.19 0.09; Al(s) 1.76 2.22 0.08; Al(s) 4.47 2.18 0.06"}}, "notes": ["No barrier was sought between the gas and its adsorbed state."], "run_times": ["a search for a fragment's poses with the learned potential PET-MAD (88 atoms): 455 s on 16 vCPUs (AMD EPYC).", "a search for a step's saddles with the learned potential PET-MAD (88 atoms): 743 s on 16 vCPUs (AMD EPYC).", "rev-vdW-DF2 search for a saddle and its ends in our DFT code, with the learned potential PET-MAD choosing the steps, 2 runs (88 atoms): 440 to 693 s each on 16 vCPUs (AMD EPYC, Intel Xeon).", "rev-vdW-DF2 relaxation of a slab in our DFT code (84 atoms): 35 s on 16 vCPUs (AMD EPYC).", "rev-vdW-DF2 single point on a slab in our DFT code, with a search for lower electronic states, 3 runs (84 to 88 atoms): 18 to 240 s each on 16 vCPUs (AMD EPYC).", "r²SCAN+rVV10 single point on a slab in our DFT code, with a search for lower electronic states, 2 runs (84 to 88 atoms): 126 to 330 s each on 16 vCPUs (AMD EPYC, Intel Xeon).", "optB88-vdW single point on a slab in our DFT code, with a search for lower electronic states, 2 runs (84 to 88 atoms): 29 to 45 s each on 16 vCPUs (AMD EPYC).", "RPBE single point on a slab in our DFT code, with a search for lower electronic states, 2 runs (84 to 88 atoms): 28 to 67 s each on 16 vCPUs (AMD EPYC, Intel Xeon).", "searches for saddles and their ends with a learned potential, and not DFT (88 atoms): 29 s on one shared H100.", "rev-vdW-DF2 force constants of an adsorbate by finite differences in our DFT code (88 atoms): 378 s on 16 vCPUs (AMD EPYC)."]}